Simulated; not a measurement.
{"molecule": "SbCl5", "what": "The cross section and rate for the ionisation of antimony pentachloride by electrons, with its polarisability, in the gas", "formula": "Cl5Sb", "about": "Each species is calculated as one molecule in vacuum, in its lowest form found. Molecules are chosen to fill series, and some have never been made.", "series": ["The ions of MCl5, in the gas", "The ions of SbClₙ, in the gas"], "method": {"structure": "The lowest form found of the neutral, a singlet, from starts that the learned potential OrbMol-v2 proposed. It was relaxed in ωB97X-D3(BJ), in PySCF.", "cross_section": "The binary-encounter-Bethe (BEB) model of Kim and Rudd (Phys. Rev. A 50, 3954), a formula with no fitted constant, on the binding and kinetic energies of Hartree–Fock orbitals from PySCF 2.15.1. Those are in def2-TZVP. The level with the largest share (78%) of the orbital that ωB97X-D3(BJ)'s ion lacks is moved to ωB97M-V's vertical ionisation energy, as is any that lies above that, and the others keep Hartree–Fock's energies, which are often too deep. The rates depend strongly on those levels, so they're rougher than the peak. It's the total over all the ions that a collision gives, but leaves out excitation followed by autoionisation. Orbitals of like energies are listed together. Atoms beyond Ne have that basis uncontracted, and SBKJC core potentials, after Huo and Kim (Chem. Phys. Lett. 319, 576). Ionisation from those cores is left out.", "on_G₀W₀'s_levels": "The same sum, on ωB97X-D3(BJ)'s orbitals in that basis, with their binding energies from PySCF's G₀W₀ (density-fitted, by analytic continuation), and with no level moved. Each estimates a band of the photoelectron spectrum, without spin–orbit coupling, though beyond about 20 eV a real band often breaks up into satellites. Levels that DFT puts deeper than 40 eV only keep DFT's energies, and are marked so. A level's make-up is Löwdin's, in the free atoms' orbitals.", "dipole_and_polarisability": "ωB97M-V without its VV10 term, in PySCF, with all electrons in x2c-TZVPPall and diffuse functions. The polarisability is the electronic part alone, from the dipole in small static fields."}, "checks_against_measurements": ["On 13 measured peak cross sections of main-group molecules (etchants, CO2 and halides of Si, Ga, Ge and Sn), BEB on Hartree–Fock's levels is off by a mean of 1.54 Å² (20.6%), and it misses the limits that were set beforehand (20% in values, 50% in their differences, and 85% of those with the right sign). Its mean signed error is -9.8%, and its largest is 3.71 Å². Its differences between related molecules are 38% off, and 10 of the 11 that are clearly not zero have the right sign. On those 13, BEB on G₀W₀'s levels is off by 22.7%, and misses the limits too. On 7 more (alcohols, oxides of nitrogen and C2H2), which are too few to judge, the two are off by 12.5% and 20.6%, or 16.1% and 19.5% with a rough value for SiMe4.", "The rates, and the cross sections away from the peak, aren't checked.", "On 240 measured photoelectron bands up to 20 eV, of 50 small closed-shell molecules with no metal (matched in order), G₀W₀ is off by a mean of 0.24 eV (1.6%) and at most 1.0 eV, which passes the limit of 3% that was set beforehand. On 58 measured first bands of closed shells, many with heavy atoms, G₀W₀ is off by a mean of 0.15 eV (1.3%) and at most 0.5 eV, which passes the limit of 3% that was set beforehand. Radicals' aren't checked.", "On 16 measured polarisabilities (of hydrides, halides, three metallocenes and OsO4), ωB97M-V is off by a mean of 0.31 Å³ (3.6%), which passes the limit of 6% that was set beforehand, as do its trends. It had no case like this one, so this counts as unchecked."], "vertical_ionisation_energy_eV": {"ωB97M-V": 11.51, "PBE0-D3(BJ)": 10.96, "r²SCAN-D4": 10.59, "B2GP-PLYP-D3(BJ)": 11.36, "CCSD(T)": 11.55}, "Hartree–Fock_orbitals_[binding_eV,kinetic_eV,electrons]": [[12.5, 25.6, 4, "moved to the ionisation energy"], [13.0, 24.5, 6], [13.3, 24.9, 2], [13.7, 23.8, 2], [14.0, 22.8, 4], [14.6, 20.9, 4], [16.5, 19.4, 6], [21.1, 15.9, 2], [29.8, 14.8, 4], [30.7, 14.4, 4], [32.0, 11.2, 2]], "BEB_cross_section_Å²": {"12 eV": 0.101, "15 eV": 1.65, "20 eV": 6.13, "30 eV": 12.2, "50 eV": 17.2, "70 eV": 18.1, "100 eV": 17.4, "200 eV": 13.5, "500 eV": 7.71, "1000 eV": 4.62}, "its_peak": {"eV": 71, "Å²": 18.1}, "BEB_rate_coefficient_for_Maxwellian_electrons_m³_per_s": {"kT = 2 eV": {"value": 2.2e-16, "with_the_methods'_highest_and_lowest_ionisation_energies": [2.2e-16, 3e-16]}, "kT = 3 eV": {"value": 2.5e-15, "with_the_methods'_highest_and_lowest_ionisation_energies": [2.5e-15, 3e-15]}, "kT = 5 eV": {"value": 2e-14, "with_the_methods'_highest_and_lowest_ionisation_energies": [2e-14, 2.2e-14]}, "kT = 10 eV": {"value": 1.2e-13, "with_the_methods'_highest_and_lowest_ionisation_energies": [1.2e-13, 1.3e-13]}}, "on_G₀W₀'s_levels": {"G₀W₀_levels_[binding_eV,kinetic_eV,electrons,make-up]": [[11.7, 25.9, 4, "100% Cl 3p"], [12.2, 24.7, 6, "99% Cl 3p"], [12.4, 25.1, 2, "99% Cl 3p"], [12.7, 24.1, 2, "99% Cl 3p"], [13.0, 22.9, 4, "98% Cl 3p"], [13.5, 20.8, 4, "99% Cl 3p"], [15.4, 19.4, 6, "71% Cl 3p"], [19.4, 16.1, 2, "39% Cl 3p, 31% Sb 5s"], [25.0, 15.8, 2, "99% Cl 3s"], [25.4, 14.1, 2, "82% Cl 3s"], [26.0, 14.5, 4, "86% Cl 3s"], [27.3, 10.7, 2, "68% Cl 3s, 26% Sb 5s"]], "BEB_cross_section_Å²": {"12 eV": 0.0641, "15 eV": 2.48, "20 eV": 7.63, "30 eV": 14.4, "50 eV": 19.7, "70 eV": 20.4, "100 eV": 19.4, "200 eV": 14.9, "500 eV": 8.43, "1000 eV": 5.03}, "its_peak": {"eV": 68, "Å²": 20.4}, "BEB_rate_coefficient_for_Maxwellian_electrons_m³_per_s": {"kT = 2 eV": 3.1e-16, "kT = 3 eV": 3.3e-15, "kT = 5 eV": 2.5e-14, "kT = 10 eV": 1.4e-13}, "agreement": "Its first level, at 11.67 eV, is 1% above ωB97M-V's vertical ionisation energy without its spin–orbit shift. Its peak is 13% above that on Hartree–Fock's levels, and its rate at kT = 3 eV is 32% above theirs."}, "in_ωB97M-V": {"dipole_moment_D": 0.0, "mean_polarisability_Å³": 16.5}, "atoms_in_ωB97X-D3(BJ)_Å": "Sb 0.000 0.000 0.000; Cl -1.434 -1.758 0.256; Cl -1.407 1.334 1.285; Cl 1.407 -1.336 -1.283; Cl -0.253 1.428 -1.764; Cl 1.686 0.333 1.503", "run_times": ["ωB97X-D3(BJ) relaxations of a neutral species, with its vibrations, and its single points in four functionals and with spin–orbit coupling, and its ions at that structure, its Hartree–Fock orbitals and its dipole in small fields, in PySCF (6 atoms): 595 s on 8 vCPUs (AMD EPYC).", "ωB97X-D3(BJ) single points of a neutral and its cation, with the neutral's Hartree–Fock orbitals and G0W0 levels, in PySCF (6 atoms): 172 s on 4 vCPUs (AMD EPYC)."]}